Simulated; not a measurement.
{"formula": "Ca5IrAu2", "space_group": "Pbam", "property": "Mössbauer parameters", "of": {"nucleus": "197Au"}, "method": {"name": "r²SCAN", "program": "dft", "known_error": "Those of linear gold(I) were 11 to 38% too small, and those of square-planar gold(III) up to 1.9 mm/s off, most of all where the measured one is near zero."}, "notes": ["Spin–orbit coupling is left out, which can move the gradients at and beside Ir and Au. In our tests it moved some heavy elements' by next to nothing, and Bi's in Bi₂Se₃ by over half.", "The line was fitted to shifts from −1.47 to +2.45 mm/s, so one outside that range may be further off."], "values": {"sites": {"Au": {"isomer_shift_mm_per_s": null, "quadrupole_splitting_mm_per_s": 0.71, "Vzz_1e21_V_per_m2": 6.1, "asymmetry": 0.77, "Vzz_axis": "towards a neighbouring Ca"}}}, "structure": {"cell": {"a": 7.655, "b": 12.424, "c": 4.509}, "sites": [["Ca", "2a", 0, 0, 0], ["Ca", "4g", 0.1591, 0.2997, 0], ["Ca", "4h", 0.1712, 0.5845, 0.5], ["Ir", "2c", 0, 0.5, 0], ["Au", "4h", 0.0498, 0.8319, 0.5]], "relaxed_in": "r²SCAN", "starting_structure": "a calculated one from the Alexandria database"}, "ground_state": {"method": "r²SCAN", "program": "dft", "energy_above_hull_meV_per_atom": 38, "magnetic_order": "none"}, "notes_on_the_results": {"notes": ["The parameters are for atoms at rest. Velocities are for the γ ray of 77.3 keV. The splitting has the sign of eQVzz, for the ground level's tabulated quadrupole moment Q of +547 mb (Stone, IAEA, INDC(NDS)-0833, 2021).", "At Au the isomer shift comes out as +7.18 mm/s.", "At Au, a coarser mesh of k-points changes the quadrupole splitting by 0.04 mm/s.", "By Löwdin's projections in the DFT code, Au's d orbitals hold 9.72 electrons, and dxy + dx²−y² − (dxz + dyz)/2 − dz² is 0.00, with z along the axis of Vzz. These counts move charge from anions to cations, so they compare only between sites with like neighbours, and to about 0.03 electron. A positive imbalance makes Vzz more positive, but uneven p orbitals, which aren't counted, often outweigh it.", "The isomer shift is against a source in Pt, from the density at the nucleus by a straight line that is fitted to the measured shifts of 12 sites. It misses those by nearly a fifth of their range, so the shift isn't given as a value."]}, "run_times": {"this_property": ["r²SCAN single point with electric field gradients (16 atoms, 440 k-points): 4.0 min on 4 vCPUs (Intel Xeon).", "r²SCAN single point with electric field gradients on a coarser k-mesh as a check (16 atoms, 210 k-points): 2.2 min on 4 vCPUs (Intel Xeon).", "r²SCAN single point (16 atoms, 210 k-points): 15 s on 16 vCPUs (AMD EPYC).", "Together these used 29 vCPU-minutes."]}}